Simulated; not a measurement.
{"material": "amorphous SiO₂/largely crystalline HfO₂ with an oxide layer of 75% Y and 25% La", "family": "dipole layers between amorphous silica and largely crystalline hafnia", "design": {"dopant": "Y", "codopant": "La", "share": 25}, "added_cations_1e14_per_cm2": {"La": 1.81, "Y": 5.44}, "method": "Learned potentials made this structure. NEP89 quenched the two films, and PET-MAD relaxed them, and then, with every mass set to 25 u, melted the middle of the stack at 5000 K, held it at 3200 K for 4.5 ps, cooled it to 1400 K in 9 ps and then to 100 K, and relaxed it. r²SCAN at 500 eV (PAW, Γ point, dipole correction) then relaxed it for up to 12 steps, towards 0.12 eV/Å. Atoms tagged 0 stayed where the potentials put them, and those tagged 2 moved as one body. The undoped stacks' and crystalline oxides' values were calculated beforehand in the DFT code, with the same PAW files. A threshold shift is the vacuum step of a blank, which is the same stack with a layer of HfO₂, less this stack's.", "check_against_measurements": "This method missed its check: for six elements, differences between mean shifts were 0.32 V off, where 0.25 was allowed and predicting no change gives 0.44. That supports a large change's direction, and not its size. The other quantities are unchecked. Measured with Y alone, in other stacks: −0.14 V for 0.1 nm of its oxide, and −0.22 V for 0.7 nm (Zheng et al., IEEE Transactions on Electron Devices, 2022).", "limits": "There is no silicon channel, gate metal or fixed charge, and the layer was put at the interface by hand. The potentials have no explicit long-range electrostatics. PET-MAD's energies favour large dipoles more than r²SCAN's do, so it probably exaggerates differences between layers. The slab's free faces can set its gap. The melt's height is fixed by an assumed volume for each oxide, which the added thickness mostly repeats.", "note": "This is one small glass. Its step scatters from glass to glass by 0.6 to 1.2 V, depending on the layer, so only the mean of many is a prediction. A state's shares are as the DFT code divides it among the atoms, and another division would give other shares.", "zero_of_the_shifts": "The blank only adds HfO₂ to HfO₂, which should shift nothing, yet its vacuum step lies 0.26 ± 0.05 V from that of the stack with no layer, for an unknown cause. So the zero of these shifts is unsure by about that much, and those from the blank were mostly more negative than the measured ones.", "threshold_shift_of_all_cells_V": {"mean": -0.357, "standard_error": 0.072, "cells": 128, "mean_from_the_stack_with_no_layer": -0.092}, "r2SCAN": {"vacuum_step_hafnia_less_silica_eV": -0.586, "slab_gap_eV": 3.943, "highest_filled_state_shares": {"Si": 0.0, "O": 0.93, "Hf": 0.04, "Y": 0.03, "La": 0.0}, "lowest_empty_state_shares": {"Si": 0.0, "O": 0.41, "Hf": 0.59, "Y": 0.0, "La": 0.0}, "threshold_shift_V": -0.941, "largest_force_left_eV_per_angstrom": 0.278, "dopants": {"La": {"effective_coordination_number": 4.01, "oxygen_bond_angstrom": 2.363, "share_of_its_oxygens_on_Si": 0.8, "share_of_its_oxygens_on_Hf": 0.3}, "Y": {"effective_coordination_number": 5.38, "oxygen_bond_angstrom": 2.265, "share_of_its_oxygens_on_Si": 0.52, "share_of_its_oxygens_on_Hf": 0.48}}, "Si_O_Si_bridges": 40, "oxygens_on_one_Si": 16, "O_O_bonds": 0}, "structure_from_the_learned_potentials": {"cell_angstrom": [10.5, 10.5, 29.0], "elements": "Si Si O O Si O Si O Si Si O O O O O O Si O O Si O O Si O O O O O Si O O O O Si O O Si Si O O Si O Si Si O O Si Si O O O O O O Si O O O O O O O Si O O Si O Si Si O O Si O O O Hf Hf O Hf Hf O Hf Hf O O O O O O Hf O O O O O O O O O Hf Hf O O O Hf Hf O O O Hf O O O O Hf O Hf O O Hf Hf O Hf Hf Hf Hf O O O O O Hf O Hf O O O O O Hf O O O Hf Y O Y O O Y La O O O Y Y O O O Y La O O O", "tags": "10101111000111100010000110110000000110011110001110101001110001100001000111221222111212212211122122212112111212222121112212112121112222112121112211111111111111111111", "positions_angstrom": [[0.672, 3.455, 12.095], [3.743, 7.962, 6.08], [9.731, 4.462, 15.356], [6.683, 7.696, 7.975], [10.266, 5.428, 14.175], [1.224, 7.708, 9.471], [5.954, 7.85, 16.289], [2.706, 5.602, 9.115], [7.82, 4.75, 7.133], [2.595, 2.684, 7.409], [5.491, 1.182, 6.246], [3.006, 1.054, 13.063], [4.801, 8.204, 12.207], [7.405, 8.253, 15.731], [5.987, 9.699, 10.302], [7.615, 5.301, 8.651], [2.109, 6.927, 8.389], [10.08, 1.79, 8.245], [6.434, 6.899, 10.388], [6.416, 6.373, 8.859], [4.412, 10.348, 8.208], [3.906, 3.559, 7.728], [4.159, 0.345, 6.672], [0.511, 0.991, 10.71], [7.489, 8.264, 12.224], [9.396, 4.462, 6.969], [4.578, 2.93, 12.475], [4.185, 1.184, 10.534], [6.806, 7.455, 6.363], [1.114, 6.364, 7.257], [6.284, 1.548, 8.742], [2.072, 2.208, 8.845], [2.573, 7.153, 5.228], [4.028, 4.717, 8.849], [5.128, 5.672, 8.196], [10.012, 4.048, 11.17], [0.109, 8.828, 9.117], [6.64, 1.864, 7.177], [7.368, 5.939, 6.107], [2.185, 3.03, 11.576], [9.303, 1.497, 13.512], [0.95, 4.65, 13.266], [10.356, 10.261, 11.625], [9.496, 8.738, 6.435], [3.752, 9.564, 5.78], [1.523, 3.654, 6.736], [3.46, 1.924, 11.812], [0.816, 1.181, 9.128], [4.643, 4.314, 10.298], [0.493, 5.216, 5.04], [6.476, 4.703, 12.258], [6.892, 3.44, 6.9], [0.24, 2.181, 13.04], [9.544, 8.254, 7.996], [1.056, 6.641, 5.665], [9.013, 5.953, 13.265], [9.848, 9.174, 10.496], [0.982, 10.127, 8.629], [3.296, 7.754, 7.644], [2.926, 1.389, 6.518], [8.011, 1.134, 6.78], [9.777, 0.776, 14.904], [4.912, 4.453, 11.923], [10.473, 7.84, 5.482], [5.292, 7.533, 5.747], [9.605, 1.288, 6.751], [10.063, 10.273, 6.37], [5.249, 0.436, 9.501], [0.107, 3.94, 6.032], [7.954, 8.522, 5.893], [10.096, 2.412, 5.643], [6.128, 8.377, 11.347], [3.67, 6.092, 19.758], [1.59, 2.707, 15.69], [2.001, 4.104, 22.143], [8.721, 0.603, 23.525], [7.045, 2.112, 18.42], [4.719, 7.609, 21.95], [3.474, 0.606, 23.535], [6.135, 2.355, 22.424], [5.507, 0.89, 18.183], [3.158, 9.51, 17.166], [2.355, 2.214, 17.785], [9.972, 4.108, 21.939], [0.76, 3.876, 18.02], [9.97, 0.606, 21.943], [4.77, 2.359, 23.901], [7.634, 7.682, 19.176], [4.72, 0.609, 21.947], [0.888, 5.856, 22.425], [5.922, 2.38, 20.298], [5.166, 6.826, 15.281], [8.527, 0.892, 19.107], [9.969, 7.607, 21.94], [2.0, 7.607, 22.145], [7.674, 2.429, 16.524], [10.018, 2.358, 23.899], [7.578, 9.356, 23.949], [7.578, 5.851, 23.954], [4.806, 5.146, 16.643], [6.135, 9.356, 22.427], [1.908, 7.658, 17.852], [3.871, 5.344, 12.769], [2.327, 2.356, 23.96], [9.468, 7.379, 19.839], [10.35, 0.617, 19.644], [9.678, 6.242, 18.141], [2.328, 9.356, 23.959], [0.504, 9.117, 20.152], [3.472, 7.606, 23.537], [7.25, 0.605, 22.133], [4.72, 4.113, 21.949], [2.0, 0.606, 22.147], [3.48, 4.088, 17.823], [0.887, 2.355, 22.428], [0.498, 1.16, 17.836], [7.516, 5.554, 18.477], [6.12, 5.752, 20.265], [10.019, 9.352, 23.899], [8.724, 7.602, 23.526], [10.181, 4.278, 19.735], [7.577, 2.353, 23.948], [4.49, 0.602, 19.805], [5.558, 7.673, 19.743], [0.886, 9.355, 22.428], [2.34, 7.504, 19.75], [7.25, 4.106, 22.134], [5.666, 6.964, 17.756], [8.165, 2.568, 13.539], [5.97, 9.514, 20.394], [7.247, 7.603, 22.141], [3.472, 4.105, 23.536], [10.019, 5.853, 23.896], [8.723, 4.103, 23.524], [0.852, 6.056, 20.259], [3.388, 2.447, 19.748], [4.77, 5.856, 23.911], [0.458, 2.408, 20.318], [2.327, 5.856, 23.956], [4.52, 4.101, 19.752], [5.056, 3.791, 15.267], [8.549, 3.707, 18.723], [4.772, 9.358, 23.905], [6.133, 5.853, 22.432], [8.251, 5.384, 11.36], [9.002, 0.314, 12.392], [3.053, 3.73, 14.333], [8.743, 5.661, 20.382], [7.105, 5.356, 16.506], [1.047, 5.834, 16.865], [8.859, 8.458, 14.035], [3.851, 8.786, 19.302], [5.94, 4.085, 18.293], [3.053, 0.863, 16.396], [9.892, 2.575, 16.553], [1.634, 0.503, 14.614], [2.931, 5.525, 15.603], [0.687, 9.593, 12.817], [4.97, 9.101, 16.547], [7.224, 3.912, 14.901], [3.386, 7.441, 13.885], [2.706, 0.339, 18.788], [2.31, 9.041, 15.392], [0.37, 6.762, 14.854]]}, "structure_after_r2SCAN": {"cell_angstrom": [10.5, 10.5, 29.0], "elements": "Si Si O O Si O Si O Si Si O O O O O O Si O O Si O O Si O O O O O Si O O O O Si O O Si Si O O Si O Si Si O O Si Si O O O O O O Si O O O O O O O Si O O Si O Si Si O O Si O O O Hf Hf O Hf Hf O Hf Hf O O O O O O Hf O O O O O O O O O Hf Hf O O O Hf Hf O O O Hf O O O O Hf O Hf O O Hf Hf O Hf Hf Hf Hf O O O O O Hf O Hf O O O O O Hf O O O Hf Y O Y O O Y La O O O Y Y O O O Y La O O O", "tags": "10101111000111100010000110110000000110011110001110101001110001100001000111221222111212212211122122212112111212222121112212112121112222112121112211111111111111111111", "positions_angstrom": [[0.876, 3.514, 11.804], [3.743, 7.962, 6.08], [9.727, 4.63, 14.929], [6.683, 7.696, 7.975], [10.335, 5.546, 13.748], [1.236, 7.73, 9.465], [5.978, 8.169, 15.93], [2.707, 5.602, 9.121], [7.82, 4.75, 7.133], [2.595, 2.684, 7.409], [5.491, 1.182, 6.246], [3.009, 1.106, 12.952], [4.607, 8.275, 11.893], [7.475, 8.532, 15.517], [6.044, 9.699, 10.177], [7.615, 5.301, 8.651], [2.109, 6.927, 8.389], [10.08, 1.79, 8.245], [6.391, 6.926, 10.364], [6.416, 6.373, 8.859], [4.412, 10.348, 8.208], [3.906, 3.559, 7.728], [4.159, 0.345, 6.672], [0.618, 0.98, 10.656], [7.292, 8.504, 12.225], [9.396, 4.462, 6.969], [4.66, 2.972, 12.424], [4.26, 1.189, 10.492], [6.806, 7.455, 6.363], [1.114, 6.364, 7.257], [6.284, 1.548, 8.742], [2.072, 2.208, 8.845], [2.573, 7.153, 5.228], [4.028, 4.717, 8.849], [5.128, 5.672, 8.196], [10.298, 3.929, 10.716], [0.115, 8.843, 9.102], [6.64, 1.864, 7.177], [7.368, 5.939, 6.107], [2.379, 3.08, 11.372], [9.351, 1.826, 13.186], [1.049, 4.769, 12.909], [10.32, 10.356, 11.544], [9.496, 8.738, 6.435], [3.752, 9.564, 5.78], [1.523, 3.654, 6.736], [3.565, 1.952, 11.743], [0.841, 1.168, 9.084], [4.733, 4.281, 10.234], [0.493, 5.216, 5.04], [6.454, 4.808, 12.258], [6.892, 3.44, 6.9], [0.385, 2.31, 12.806], [9.544, 8.254, 7.996], [1.056, 6.641, 5.665], [9.132, 5.992, 12.741], [9.834, 9.23, 10.454], [0.992, 10.121, 8.566], [3.296, 7.754, 7.644], [2.926, 1.389, 6.518], [8.011, 1.134, 6.78], [9.656, 1.249, 14.658], [4.931, 4.512, 11.853], [10.473, 7.84, 5.482], [5.292, 7.533, 5.747], [9.605, 1.288, 6.751], [10.063, 10.273, 6.37], [5.278, 0.426, 9.47], [0.107, 3.94, 6.032], [7.954, 8.522, 5.893], [10.096, 2.412, 5.643], [6.046, 8.394, 11.224], [3.776, 6.398, 19.38], [1.58, 2.99, 15.425], [2.124, 4.421, 21.722], [8.844, 0.92, 23.104], [7.091, 2.424, 18.009], [4.842, 7.926, 21.528], [3.597, 0.922, 23.113], [6.258, 2.672, 22.003], [5.554, 1.208, 17.78], [3.242, 9.841, 16.847], [2.42, 2.533, 17.479], [10.095, 4.424, 21.518], [0.858, 4.196, 17.673], [10.094, 0.923, 21.521], [4.893, 2.675, 23.48], [7.721, 7.99, 18.759], [4.843, 0.926, 21.526], [1.011, 6.172, 22.003], [6.042, 2.697, 19.884], [5.169, 7.164, 14.927], [8.643, 1.265, 18.665], [10.092, 7.923, 21.518], [2.123, 7.924, 21.723], [7.672, 2.705, 16.111], [10.141, 2.675, 23.478], [7.701, 9.673, 23.527], [7.7, 6.168, 23.532], [4.875, 5.466, 16.264], [6.258, 9.672, 22.005], [1.99, 7.919, 17.492], [3.829, 5.424, 12.559], [2.45, 2.672, 23.539], [9.56, 7.701, 19.412], [10.447, 0.914, 19.235], [9.745, 6.585, 17.697], [2.452, 9.673, 23.538], [0.576, 9.414, 19.722], [3.596, 7.922, 23.115], [7.373, 0.922, 21.712], [4.843, 4.43, 21.528], [2.123, 0.922, 21.725], [3.567, 4.392, 17.461], [1.01, 2.672, 22.007], [0.592, 1.413, 17.426], [7.618, 5.883, 18.029], [6.227, 6.065, 19.854], [10.142, 9.668, 23.478], [8.847, 7.918, 23.104], [10.259, 4.582, 19.355], [7.7, 2.67, 23.526], [4.582, 0.914, 19.424], [5.663, 7.985, 19.338], [1.009, 9.671, 22.006], [2.441, 7.796, 19.365], [7.373, 4.422, 21.713], [5.732, 7.25, 17.371], [8.369, 3.057, 12.846], [6.077, 9.831, 19.974], [7.37, 7.92, 21.72], [3.596, 4.422, 23.114], [10.142, 6.169, 23.475], [8.846, 4.419, 23.102], [0.94, 6.357, 19.837], [3.502, 2.769, 19.395], [4.893, 6.173, 23.49], [0.574, 2.707, 19.889], [2.45, 6.173, 23.534], [4.629, 4.429, 19.354], [5.122, 4.064, 14.959], [8.667, 4.027, 18.248], [4.895, 9.675, 23.484], [6.256, 6.17, 22.011], [8.34, 4.721, 11.202], [8.988, 0.583, 12.159], [3.091, 3.883, 14.138], [8.838, 5.976, 19.948], [7.185, 5.667, 16.053], [1.123, 6.126, 16.499], [8.844, 8.482, 13.766], [3.938, 9.098, 18.906], [6.043, 4.409, 17.884], [3.125, 1.189, 16.077], [9.893, 2.893, 16.314], [1.541, 0.752, 14.462], [2.983, 5.776, 15.28], [0.553, 9.706, 12.8], [5.037, 9.436, 16.209], [7.265, 4.154, 14.53], [3.228, 7.624, 13.587], [2.754, 0.661, 18.488], [2.307, 9.306, 15.161], [0.442, 6.884, 14.426]]}, "run_times": ["melt and quench of 2 cells with the learned potential PET-MAD, 64 runs (164 atoms): 2,254 to 5,238 s each on 4 vCPUs (AMD EPYC, Intel Xeon).", "r²SCAN relaxation, 128 runs (164 atoms): 128 to 759 s each on 16 vCPUs (AMD EPYC, Intel Xeon).", "HSE06 single point, 4 runs (164 atoms): 476 to 512 s each on 16 vCPUs (AMD EPYC)."]}